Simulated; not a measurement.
{"material": "amorphous SiO₂/largely crystalline HfO₂ with an oxide layer of 75% V and 25% Dy", "family": "dipole layers between amorphous silica and largely crystalline hafnia", "design": {"dopant": "V", "codopant": "Dy", "share": 25}, "added_cations_1e14_per_cm2": {"Dy": 1.81, "V": 5.44}, "method": "Learned potentials made this structure. NEP89 quenched the two films, and PET-MAD relaxed them, and then, with every mass set to 25 u, melted the middle of the stack at 5000 K, held it at 3200 K for 4.5 ps, cooled it to 1400 K in 9 ps and then to 100 K, and relaxed it. r²SCAN in our DFT code at 500 eV (PAW, Γ point, dipole correction) then relaxed it for up to 12 steps, towards 0.12 eV/Å. Atoms tagged 0 stayed where the potentials put them, and those tagged 2 moved as one body. The undoped stacks' and crystalline oxides' values were calculated beforehand in our DFT code, with the same PAW files. A threshold shift is the vacuum step of a blank, which is the same stack with a layer of HfO₂, less this stack's. The learned potential is poor for open 4f shells, so it melted Y in place of Dy, and only the DFT relaxation tells the two apart. There Dy is trivalent, with its 4f electrons held in the core, so their levels are left out of the gap.", "check_against_measurements": "This method missed its check: for six elements, differences between mean shifts were 0.32 V off, where 0.25 was allowed and predicting no change gives 0.44. That supports a large change's direction, and not its size. The other quantities are unchecked. Measured with Dy alone, in other stacks: about −0.25 V from a 1 nm cap, of which an unknown share reached the interface (Van Elshocht et al., Journal of Vacuum Science and Technology B 27, 209, 2009). No measured shift was compared for V.", "limits": "There is no silicon channel, gate metal or fixed charge, and the layer was put at the interface by hand. The potentials have no explicit long-range electrostatics. PET-MAD's energies favour large dipoles more than r²SCAN's do, so it probably exaggerates differences between layers. The slab's free faces can set its gap. The melt's height is fixed by an assumed volume for each oxide, which the added thickness mostly repeats.", "note": "This is one small glass. Its step scatters from glass to glass by 0.6 to 1.2 V, depending on the layer, so only the mean of many is a prediction. A state's shares are as our DFT code divides it among the atoms, and another division would give other shares.", "caution": "Some of these results are doubtful; see the notes after them.", "zero_of_the_shifts": "The blank only adds HfO₂ to HfO₂, which should shift nothing, yet its vacuum step lies 0.26 ± 0.05 V from that of the stack with no layer, for an unknown cause. So the zero of these shifts is unsure by about that much, and those from the blank were mostly more negative than the measured ones. This layer's mean shift is negative from the blank and positive from the stack with no layer, so the calculation doesn't show which way it moves a threshold.", "threshold_shift_of_all_cells_V": {"mean": -0.246, "standard_error": 0.07, "cells": 124, "mean_from_the_stack_with_no_layer": 0.017}, "r2SCAN": {"vacuum_step_hafnia_less_silica_eV": -1.119, "slab_gap_eV": 1.065, "highest_filled_state_shares": {"O": 0.92, "Si": 0.06, "Hf": 0.0, "V": 0.02, "Dy": 0.0}, "lowest_empty_state_shares": {"O": 0.26, "Si": 0.01, "Hf": 0.0, "V": 0.72, "Dy": 0.01}, "threshold_shift_V": -0.525, "largest_force_left_eV_per_angstrom": 0.104, "dopants": {"Dy": {"effective_coordination_number": 5.37, "oxygen_bond_angstrom": 2.254, "share_of_its_oxygens_on_Si": 0.09, "share_of_its_oxygens_on_Hf": 0.64}, "V": {"effective_coordination_number": 3.79, "oxygen_bond_angstrom": 1.711, "share_of_its_oxygens_on_Si": 0.29, "share_of_its_oxygens_on_Hf": 0.38}}, "Si_O_Si_bridges": 44, "oxygens_on_one_Si": 8, "O_O_bonds": 0}, "structure_from_the_learned_potentials": {"cell_angstrom": [10.5, 10.5, 30.0], "elements": "O Si Si O O Si Si O O Si O O Si O O O O O Si O O O O O O O O O Si O O Si O O O Si Si O O O Si O O O Si O O Si O O Si Si Si O Si O O O O Si O O Si Si Si O Si Si O O O O O O Hf O Hf Hf O O O O Hf Hf O Hf O O O O O O Hf Hf O O Hf Hf O O Hf O O Hf Hf O O O O Hf Hf O O Hf O O Hf O O O O O Hf O O Hf O Hf O Hf O O O O Hf O O O Hf O O O O Hf V O O O O O O O O O O Dy V V O O O V O O V V Dy O O O", "tags": "01110100000101101000111101010101000000001111011110100011100101011101100111221122212122111222121122112212222111121121112212121211122222121122112111111111111111111111111111", "positions_angstrom": [[0.079, 10.281, 7.836], [7.081, 2.427, 11.314], [7.299, 6.381, 10.318], [0.975, 3.811, 10.035], [1.404, 2.57, 7.632], [6.577, 3.906, 9.058], [5.028, 10.358, 7.201], [2.867, 2.865, 5.522], [10.083, 4.404, 7.856], [9.795, 4.608, 6.245], [2.537, 8.238, 8.605], [7.636, 3.394, 10.15], [1.362, 2.436, 6.011], [8.872, 6.668, 10.045], [4.157, 1.386, 10.409], [9.0, 10.304, 5.677], [7.179, 5.704, 11.842], [5.268, 10.115, 8.78], [1.043, 3.939, 8.432], [8.203, 4.44, 5.893], [0.929, 7.366, 10.383], [6.171, 7.563, 10.415], [0.761, 2.209, 12.064], [1.181, 10.08, 11.99], [4.459, 1.349, 6.897], [9.446, 0.348, 12.863], [0.972, 0.906, 5.621], [5.249, 9.73, 11.453], [0.024, 10.211, 6.199], [1.021, 4.885, 12.543], [4.045, 9.175, 6.668], [4.402, 2.893, 10.986], [6.815, 3.069, 7.676], [0.403, 8.743, 5.678], [2.076, 5.134, 8.038], [9.358, 0.05, 8.889], [3.682, 5.298, 8.259], [0.218, 3.483, 5.484], [10.279, 6.094, 5.795], [7.656, 1.917, 5.558], [5.035, 8.134, 11.452], [10.2, 5.894, 14.649], [8.217, 2.473, 12.407], [3.057, 3.489, 11.584], [0.621, 7.326, 6.418], [3.437, 5.935, 9.788], [5.65, 2.827, 12.031], [5.359, 0.297, 10.252], [9.183, 9.034, 9.488], [2.228, 7.192, 6.207], [8.254, 1.263, 13.494], [4.264, 2.882, 6.368], [7.805, 0.562, 6.422], [8.265, 0.832, 7.968], [0.058, 0.772, 11.735], [5.103, 3.755, 9.784], [6.811, 5.505, 9.018], [6.435, 10.212, 6.418], [4.238, 3.925, 7.626], [1.232, 5.824, 13.93], [4.31, 6.599, 7.506], [3.447, 7.975, 11.146], [3.308, 7.849, 7.216], [1.421, 3.633, 11.597], [2.529, 7.324, 9.972], [9.906, 0.856, 10.219], [7.058, 3.302, 6.106], [10.061, 7.637, 9.472], [1.378, 7.5, 13.438], [5.545, 3.432, 5.489], [0.199, 7.421, 8.002], [6.786, 1.032, 10.5], [4.942, 3.952, 16.888], [9.927, 8.37, 15.701], [4.234, 3.663, 22.99], [0.352, 3.666, 24.465], [6.03, 5.472, 16.955], [3.191, 7.157, 19.342], [5.65, 5.418, 22.507], [3.12, 5.412, 22.702], [2.794, 0.161, 24.513], [7.089, 7.182, 20.358], [6.898, 1.912, 24.091], [0.711, 5.353, 20.318], [8.371, 5.413, 22.702], [6.899, 8.911, 24.091], [4.588, 10.153, 16.891], [2.05, 8.754, 18.842], [9.622, 8.884, 18.898], [8.043, 7.161, 24.514], [5.603, 3.666, 24.462], [5.647, 1.916, 22.505], [8.587, 7.089, 18.982], [1.649, 8.91, 24.092], [1.234, 10.082, 14.825], [9.776, 3.661, 20.882], [1.649, 5.412, 24.093], [4.235, 7.163, 22.992], [6.406, 5.518, 14.738], [2.368, 5.386, 14.877], [1.648, 1.912, 24.09], [0.353, 0.165, 24.464], [7.045, 0.086, 20.566], [9.486, 3.663, 22.99], [9.485, 7.164, 22.991], [0.352, 7.167, 24.467], [0.398, 1.916, 22.507], [7.246, 1.92, 18.924], [7.078, 9.06, 18.437], [0.605, 8.882, 20.334], [5.898, 5.371, 20.415], [3.121, 8.912, 22.702], [8.632, 3.437, 17.084], [8.477, 3.606, 19.217], [8.044, 0.161, 24.513], [4.51, 0.087, 20.829], [5.94, 8.908, 20.446], [4.545, 3.744, 20.73], [2.793, 7.159, 24.515], [3.12, 1.914, 22.701], [4.699, 5.71, 18.784], [8.37, 8.913, 22.702], [3.368, 10.468, 18.951], [2.795, 3.662, 24.516], [9.719, 5.382, 18.951], [9.484, 0.163, 22.989], [9.756, 0.129, 20.827], [5.776, 1.922, 20.348], [8.788, 0.601, 17.018], [4.234, 0.163, 22.99], [5.602, 0.167, 24.463], [0.4, 5.417, 22.508], [8.371, 1.914, 22.701], [5.602, 7.166, 24.466], [8.495, 0.22, 19.102], [0.399, 8.916, 22.506], [8.199, 6.689, 16.839], [9.776, 7.171, 20.776], [6.899, 5.412, 24.092], [5.649, 8.916, 22.508], [4.544, 7.128, 20.927], [4.299, 1.787, 18.931], [8.045, 3.662, 24.515], [0.615, 1.917, 20.454], [1.797, 0.978, 15.822], [1.736, 3.489, 20.082], [8.724, 2.062, 14.818], [4.581, 8.78, 18.971], [2.104, 0.642, 17.43], [5.213, 7.322, 16.817], [7.175, 5.232, 18.664], [2.06, 5.619, 18.754], [6.556, 9.229, 15.673], [9.839, 1.927, 18.916], [3.205, 1.457, 15.102], [5.034, 0.085, 14.681], [5.808, 8.914, 17.107], [1.797, 9.183, 13.42], [7.054, 3.681, 20.685], [5.389, 7.494, 12.922], [0.584, 2.224, 16.002], [9.11, 7.077, 15.368], [1.795, 0.298, 20.258], [8.004, 7.443, 13.905], [6.73, 6.45, 13.402], [9.324, 2.066, 16.413], [3.467, 3.849, 18.522], [1.78, 7.137, 20.785], [6.817, 0.636, 13.7], [3.426, 9.401, 13.605]]}, "structure_after_r2SCAN": {"cell_angstrom": [10.5, 10.5, 30.0], "elements": "O Si Si O O Si Si O O Si O O Si O O O O O Si O O O O O O O O O Si O O Si O O O Si Si O O O Si O O O Si O O Si O O Si Si Si O Si O O O O Si O O Si Si Si O Si Si O O O O O O Hf O Hf Hf O O O O Hf Hf O Hf O O O O O O Hf Hf O O Hf Hf O O Hf O O Hf Hf O O O O Hf Hf O O Hf O O Hf O O O O O Hf O O Hf O Hf O Hf O O O O Hf O O O Hf O O O O Hf V O O O O O O O O O O Dy V V O O O V O O V V Dy O O O", "tags": "01110100000101101000111101010101000000001111011110100011100101011101100111221122212122111222121122112212222111121121112212121211122222121122112111111111111111111111111111", "positions_angstrom": [[0.079, 10.281, 7.836], [7.189, 2.358, 11.299], [7.335, 6.349, 10.236], [1.027, 3.754, 10.018], [1.404, 2.57, 7.632], [6.63, 3.875, 9.065], [5.028, 10.358, 7.201], [2.867, 2.865, 5.522], [10.083, 4.404, 7.856], [9.795, 4.608, 6.245], [2.537, 8.238, 8.605], [7.706, 3.338, 10.127], [1.362, 2.436, 6.011], [8.902, 6.664, 10.018], [4.248, 1.338, 10.453], [9.0, 10.304, 5.677], [7.193, 5.58, 11.705], [5.268, 10.115, 8.78], [1.043, 3.939, 8.432], [8.203, 4.44, 5.893], [0.955, 7.364, 10.378], [6.19, 7.508, 10.338], [0.88, 2.13, 12.03], [1.391, 10.041, 11.799], [4.459, 1.349, 6.897], [9.59, 0.144, 12.644], [0.972, 0.906, 5.621], [5.362, 9.662, 11.447], [0.024, 10.211, 6.199], [1.147, 4.836, 12.452], [4.045, 9.175, 6.668], [4.508, 2.849, 11.001], [6.815, 3.069, 7.676], [0.403, 8.743, 5.678], [2.076, 5.134, 8.038], [9.358, 0.05, 8.889], [3.682, 5.298, 8.259], [0.218, 3.483, 5.484], [10.279, 6.094, 5.795], [7.656, 1.917, 5.558], [5.11, 8.068, 11.434], [10.511, 5.733, 14.575], [8.35, 2.343, 12.366], [3.15, 3.434, 11.565], [0.621, 7.326, 6.418], [3.45, 5.92, 9.786], [5.772, 2.772, 12.025], [5.435, 0.251, 10.258], [9.201, 9.042, 9.51], [2.228, 7.192, 6.207], [8.466, 1.065, 13.371], [4.264, 2.882, 6.368], [7.805, 0.562, 6.422], [8.265, 0.832, 7.968], [0.222, 0.698, 11.61], [5.166, 3.726, 9.79], [6.875, 5.464, 8.945], [6.435, 10.212, 6.418], [4.238, 3.925, 7.626], [1.499, 5.776, 13.784], [4.31, 6.599, 7.506], [3.513, 7.958, 11.121], [3.308, 7.849, 7.216], [1.521, 3.557, 11.556], [2.554, 7.318, 9.969], [10.01, 0.882, 10.14], [7.058, 3.302, 6.106], [10.087, 7.645, 9.474], [1.491, 7.444, 13.259], [5.545, 3.432, 5.489], [0.199, 7.421, 8.002], [6.878, 0.963, 10.485], [5.355, 3.398, 16.643], [10.071, 8.181, 15.566], [4.642, 3.088, 22.72], [0.76, 3.09, 24.194], [6.378, 4.948, 16.748], [3.554, 6.601, 19.056], [6.057, 4.842, 22.237], [3.527, 4.837, 22.432], [3.202, -0.414, 24.243], [7.467, 6.656, 20.1], [7.305, 1.336, 23.82], [1.107, 4.779, 20.053], [8.779, 4.838, 22.432], [7.306, 8.336, 23.821], [4.827, 9.651, 16.697], [2.407, 8.201, 18.564], [9.978, 8.318, 18.64], [8.451, 6.586, 24.244], [6.01, 3.09, 24.192], [6.054, 1.34, 22.235], [8.974, 6.512, 18.756], [2.056, 8.335, 23.822], [1.371, 9.956, 14.639], [10.177, 3.09, 20.621], [2.056, 4.836, 23.823], [4.643, 6.588, 22.722], [6.599, 5.199, 14.524], [2.751, 5.458, 14.613], [2.056, 1.337, 23.82], [0.76, -0.41, 24.194], [7.446, -0.473, 20.324], [9.893, 3.087, 22.72], [9.892, 6.589, 22.721], [0.76, 6.592, 24.196], [0.805, 1.341, 22.237], [7.62, 1.367, 18.69], [7.39, 8.607, 18.16], [0.984, 8.329, 20.063], [6.268, 4.835, 20.157], [3.528, 8.336, 22.432], [8.864, 2.979, 16.899], [8.837, 3.064, 19.005], [8.452, -0.414, 24.243], [4.897, -0.482, 20.561], [6.316, 8.369, 20.178], [4.923, 3.197, 20.434], [3.201, 6.584, 24.245], [3.528, 1.339, 22.431], [5.083, 5.168, 18.499], [8.778, 8.338, 22.432], [3.733, 9.92, 18.7], [3.202, 3.086, 24.246], [10.109, 4.82, 18.697], [9.892, -0.412, 22.719], [10.141, -0.422, 20.538], [6.168, 1.355, 20.096], [9.129, 0.14, 16.749], [4.641, -0.412, 22.72], [6.01, -0.408, 24.193], [0.807, 4.842, 22.238], [8.778, 1.338, 22.43], [6.009, 6.591, 24.196], [8.862, -0.335, 18.825], [0.806, 8.341, 22.236], [8.505, 6.278, 16.642], [10.171, 6.598, 20.517], [7.307, 4.836, 23.822], [6.057, 8.34, 22.238], [4.92, 6.553, 20.647], [4.704, 1.216, 18.679], [8.452, 3.086, 24.245], [0.991, 1.344, 20.175], [2.093, 0.705, 15.724], [2.125, 2.903, 19.815], [9.173, 1.751, 14.652], [4.944, 8.223, 18.708], [2.38, 0.22, 17.302], [5.575, 6.829, 16.571], [7.56, 4.707, 18.449], [2.448, 5.034, 18.502], [6.805, 8.837, 15.432], [10.201, 1.402, 18.623], [3.525, 1.19, 15.06], [5.277, -0.235, 14.569], [6.102, 8.425, 16.871], [1.958, 9.096, 13.229], [7.426, 3.136, 20.457], [5.533, 7.405, 12.875], [0.952, 1.986, 15.966], [9.338, 6.845, 15.198], [2.173, -0.28, 20.032], [8.22, 7.158, 13.728], [6.851, 6.271, 13.292], [9.675, 1.652, 16.275], [3.866, 3.265, 18.307], [2.164, 6.579, 20.506], [7.04, 0.463, 13.656], [3.582, 9.256, 13.478]]}, "notes_on_the_results": {"known_limit": "Where our DFT code holds a lanthanide's 4f shell in the core, it uses pslibrary's PAW files with an added f projector. That projector was set by agreement with VASP, so a repeat in VASP isn't wholly independent. "}, "run_times": ["melt and quench of 2 cells with the learned potential PET-MAD, 64 runs (170 atoms): 2,067 to 5,485 s each on 4 vCPUs (AMD EPYC, Intel Xeon).", "r²SCAN relaxation in our DFT code, 127 runs (170 atoms): 118 to 1,572 s each on 16 vCPUs (AMD EPYC, Intel Xeon).", "HSE06 single point in our DFT code, 4 runs (170 atoms): 917 to 1,765 s each on 16 vCPUs (AMD EPYC, Intel Xeon)."]}